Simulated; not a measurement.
{"formula": "CaLaRu2Ge2", "space_group": "P4mm", "property": "plasma frequency and Fermi velocity", "method": {"name": "r²SCAN", "program": "The DFT code and BoltzTraP2 26.3.1", "known_error": "In our tests on 28 metals, its plasma frequencies missed the measured ones by 13% in the median and were mostly too high, most of all in the magnets Fe and FeSn, at 1.7 and 2.6 times the measured."}, "notes": ["BoltzTraP2 interpolated the bands from 165 irreducible k-points. The sums over the Fermi surface are at 300 K, without spin–orbit coupling. The plasma frequency is Drude's, unscreened. All electrons are taken to have one mean free path λ, which isn't calculated. Correlations that make electrons heavier are left out."], "structure": {"cell": {"a": 4.345, "c": 6.802}, "sites": [["Ca", "1a", 0, 0, 0], ["La", "1b", 0.5, 0.5, 0.3777], ["Ru", "2c", 0.5, 0, 0.6919], ["Ge", "1a", 0, 0, 0.5078], ["Ge", "1b", 0.5, 0.5, 0.8735]], "relaxed_in": "r²SCAN", "starting_structure": "a calculated one from the Open Quantum Materials Database"}, "values": {"plasma_frequency_eV": 2.65, "rms_fermi_velocity_1e5_m_per_s": 2.96, "resistivity_times_mean_free_path_1e-16_ohm_m2": 22.6, "lowest_plasma_frequency_eV": 2.61, "highest_plasma_frequency_eV": 2.66, "resistivity_times_mean_free_path_along_best_axis_1e-16_ohm_m2": 22.0, "resistivity_times_mean_free_path_along_worst_axis_1e-16_ohm_m2": 23.8}, "ground_state": {"method": "r²SCAN", "program": "dft", "energy_above_hull_meV_per_atom": 0, "magnetic_order": "none"}, "notes_on_the_results": {"notes": ["The plasma frequency is 2.66 eV in the ab plane and 2.61 along c, with a root mean square of 2.65. On their own k-mesh, these sums have 0.66 states per eV and atom at the Fermi level.", "The resistivity times λ is 22.0 × 10⁻¹⁶ Ω m² in the ab plane and 23.8 along c, with a harmonic mean of 22.6."]}, "run_times": {"this_property": ["r²SCAN single point with band energies, 2 runs (6 atoms, 384 k-points): 20 s (bands at 72 k-points) and 23 s (bands at 165 k-points) on 4 vCPUs (AMD EPYC).", "r²SCAN single point with band energies (6 atoms, 384 k-points, bands at 320 k-points): 10 s on 16 vCPUs (AMD EPYC).", "BoltzTraP2, band interpolation and Boltzmann transport, 2 runs (6 atoms, 6 bands): 3 s (72 irreducible k-points) and 3 s (165 irreducible k-points) on 4 vCPUs (Intel Xeon).", "Together these used 5.9 vCPU-minutes."]}}